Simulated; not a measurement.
{"formula": "V2(SO4)3", "space_group": "C2/c", "property": "phonon spectrum", "method": {"name": "harmonic phonons by finite displacements in r²SCAN+U", "program": "The DFT code for the forces and phonopy 4.13 for the interpolation, with our own scripts for the force constants and sums", "known_error": "In our tests of r²SCAN on magnetic insulators, mostly with a U, the highest optical frequency at Γ, without any longitudinal shift, was typically 1% from the measured one and at worst 35% (17 crystals), and the entropy, which lacks the spins' part, up to 22% too low (4)."}, "notes": ["The force constants are from frozen waves at 6 distinct wavevectors, on a superlattice that is at least 14 Å across.", "The LO–TO splitting is from Born charges and ε∞ found by perturbation theory with PBEsol+U, on the crystal as relaxed in PBEsol+U, with a U of 2.4 eV on V, so the longitudinal modes and the highest frequency are less sure than the rest.", "The sums over the modes are given whether or not the crystal survives to each temperature, and leave out anharmonicity, thermal expansion and the spins' part.", "An instability between the calculated wavevectors could be missed, as could a weak one to a uniform strain.", "The Debye temperature is that of a Debye spectrum with the same mean frequency, and can lie far from the usual one, which rests on the sound waves.", "The dispersion's lines are in the reciprocal axes of the conventional cell, and run from Γ up to the wave that doubles the primitive cell. A point with * is interpolated, which is least sure for the lowest branches, and can make a real mode imaginary. At ζ = 0 the longitudinal modes have their shift for that direction. Only the lowest and the highest modes are listed, and … stands for the rest.", "Wavevectors q are in the reciprocal axes of the conventional cell.", "The remaining notes are on the crystal's structure and ground state.", "In our tests on oxides, the gap in r²SCAN with a U missed measured ones by 0.5 eV on average, and was about as often too wide as too narrow.", "r²SCAN+U can choose the wrong magnetic order, or give one to a crystal that really has none."], "caution": "The crystal's structure or ground state is in some doubt; see the notes after the results.", "values": {"has_imaginary_modes": false, "highest_frequency_cm-1": 1377, "optical_frequencies_at_gamma_cm-1": [81, 89, 96, 102, 102, 112, 121, 123, 137, 138, 147, 163, 166, 169, 170, 171, 182, 184, 184, 198, 200, 205, 206, 213, 224, 228, 238, 251, 255, 268, 273, 275, 276, 277, 285, 306, 313, 314, 322, 336, 340, 357, 362, 364, 364, 416, 419, 441, 447, 448, 455, 458, 468, 493, 497, 497, 501, 579, 580, 581, 585, 588, 593, 594, 600, 608, 609, 611, 620, 640, 641, 670, 674, 677, 682, 801, 824, 839, 889, 1009, 1014, 1017, 1025, 1072, 1078, 1080, 1083, 1091, 1093, 1099, 1099, 1113, 1172, 1193, 1202, 1349, 1351, 1371, 1375], "frequencies_at_zone_boundary_cm-1": {"q = (1, 0, 0)": [57, 67, 84, 85, 94, 103, 108, 113, 118, 127, 134, 136, 139, 142, 148, 151, 157, 162, 165, 172, 176, 182, 198, 200, 205, 210, 211, 222, 222, 232, 255, 259, 262, 269, 276, 280, 285, 304, 311, 318, 324, 326, 326, 331, 356, 362, 364, 395, 409, 421, 438, 447, 451, 454, 462, 466, 484, 497, 504, 504, 579, 580, 585, 586, 590, 593, 598, 600, 604, 606, 616, 622, 636, 641, 670, 674, 678, 700, 819, 835, 840, 872, 1009, 1010, 1017, 1027, 1072, 1074, 1079, 1084, 1091, 1094, 1098, 1101, 1121, 1171, 1226, 1253, 1350, 1363, 1367, 1377], "q = (1/2, 1/2, 0)": [58, 73, 79, 84, 97, 100, 106, 110, 121, 124, 134, 138, 144, 150, 155, 159, 162, 167, 175, 176, 182, 187, 193, 197, 203, 206, 212, 220, 221, 229, 236, 241, 249, 268, 281, 282, 293, 294, 303, 312, 321, 330, 336, 345, 359, 367, 375, 382, 406, 421, 439, 447, 452, 455, 460, 474, 488, 496, 507, 516, 578, 579, 586, 591, 595, 596, 598, 601, 602, 606, 614, 619, 637, 641, 673, 675, 676, 683, 808, 820, 860, 878, 1008, 1012, 1016, 1045, 1072, 1077, 1080, 1084, 1093, 1095, 1099, 1106, 1158, 1164, 1211, 1226, 1351, 1369, 1374, 1374], "q = (1, 0, 1/2)": [62, 62, 83, 83, 103, 103, 115, 115, 124, 124, 130, 130, 137, 137, 151, 151, 169, 169, 174, 174, 188, 188, 203, 203, 208, 208, 214, 214, 224, 224, 243, 243, 258, 258, 284, 284, 289, 289, 304, 304, 322, 322, 343, 343, 364, 364, 383, 383, 417, 417, 444, 444, 453, 453, 463, 463, 497, 497, 505, 505, 582, 582, 585, 585, 592, 592, 600, 600, 604, 604, 616, 616, 642, 642, 674, 674, 682, 682, 819, 819, 862, 862, 1008, 1008, 1021, 1021, 1077, 1077, 1086, 1086, 1095, 1095, 1105, 1105, 1141, 1141, 1236, 1236, 1353, 1353, 1376, 1376], "q = (1/2, 1/2, 1/2)": [64, 70, 83, 85, 94, 96, 103, 113, 117, 123, 132, 138, 139, 145, 148, 149, 158, 165, 171, 173, 180, 186, 193, 196, 206, 206, 207, 215, 220, 244, 246, 258, 263, 268, 279, 280, 299, 309, 311, 312, 319, 331, 334, 336, 350, 358, 371, 383, 416, 416, 436, 441, 452, 461, 464, 466, 492, 498, 501, 503, 582, 584, 585, 588, 592, 596, 598, 603, 604, 609, 610, 618, 638, 642, 668, 677, 678, 683, 816, 838, 857, 870, 1012, 1012, 1022, 1024, 1078, 1081, 1085, 1087, 1089, 1093, 1102, 1107, 1154, 1175, 1201, 1220, 1351, 1366, 1373, 1377], "q = (0, 0, 1/2)": [74, 74, 84, 84, 87, 87, 98, 98, 125, 125, 136, 136, 142, 142, 147, 147, 163, 163, 168, 168, 190, 190, 206, 206, 211, 211, 218, 218, 226, 226, 242, 242, 262, 262, 270, 270, 304, 304, 312, 312, 329, 329, 334, 334, 355, 355, 398, 398, 420, 420, 444, 444, 450, 450, 460, 460, 493, 493, 502, 502, 581, 581, 586, 586, 589, 589, 603, 603, 611, 611, 615, 615, 639, 639, 671, 671, 680, 680, 830, 830, 880, 880, 1012, 1012, 1022, 1022, 1080, 1080, 1088, 1088, 1094, 1094, 1103, 1103, 1181, 1181, 1196, 1196, 1350, 1350, 1374, 1374]}, "dispersion_cm-1": {"(ζ, 0, 0)": {"ζ = 0": [0, 0, 0, 81, 91, 96, 101, 102, 112, 122, 123, 137, 137, 148, 163, 166, 169, "…", 1247, 1349, 1363, 1371, 1375], "ζ = 1/2*": [52, 54, 74, 83, 88, 90, 94, 109, 120, 120, 133, 133, 142, 148, 153, "…", 1250, 1350, 1363, 1369, 1376], "ζ = 1": [57, 67, 84, 85, 94, 103, 108, 113, 118, 127, 134, 136, 139, 142, 148, "…", 1253, 1350, 1363, 1367, 1377]}, "(0, ζ, 0)": {"ζ = 0": [0, 0, 0, 81, 89, 100, 101, 102, 112, 121, 123, 137, 138, 147, 163, 166, 170, "…", 1211, 1351, 1367, 1371, 1375], "ζ = 1/2*": [54, 70, 76, 82, 98, 109, 110, 115, 119, 125, 126, 139, 144, 147, 150, "…", 1223, 1353, 1366, 1374, 1376], "ζ = 1": [57, 67, 84, 85, 94, 103, 108, 113, 118, 127, 134, 136, 139, 142, 148, "…", 1253, 1350, 1363, 1367, 1377]}, "(0, 0, ζ)": {"ζ = 0": [0, 0, 0, 81, 94, 96, 101, 102, 112, 122, 123, 137, 137, 148, 163, 166, 169, "…", 1202, 1349, 1353, 1371, 1375], "ζ = 1/4*": [45, 47, 69, 82, 88, 93, 97, 107, 112, 117, 129, 133, 138, 143, 157, "…", 1201, 1349, 1352, 1372, 1375], "ζ = 1/2": [74, 74, 83, 83, 87, 87, 98, 98, 125, 125, 137, 137, 141, 141, 147, 147, 163, 163, 168, 168, 190, 190, 206, 206, 211, 211, 218, 218, 226, 226, "…", 1103, 1103, 1181, 1181, 1196, 1196, 1351, 1351, 1374, 1374]}}, "density_of_states": {"bin_width_cm-1": 100, "percent_of_modes": [5, 18, 14, 10, 10, 9, 11, 0, 4, 0, 10, 3, 2, 4]}, "mean_frequency_cm-1": 522, "mean_frequency_by_element_cm-1": {"V": 285, "S": 684, "O": 520}, "debye_temperature_of_the_mean_frequency_K": 1001, "widest_gap_cm-1": 119, "branch_groups": [{"branches": 50, "range_cm-1": [0, 422], "kinetic_energy_percent": {"O": 67, "V": 22, "S": 11}}, {"branches": 6, "range_cm-1": [436, 474], "kinetic_energy_percent": {"O": 95}}, {"branches": 4, "range_cm-1": [484, 516], "kinetic_energy_percent": {"O": 94}}, {"branches": 12, "range_cm-1": [577, 622], "kinetic_energy_percent": {"O": 70, "S": 28}}, {"branches": 2, "range_cm-1": [636, 644], "kinetic_energy_percent": {"O": 66, "S": 29}}, {"branches": 4, "range_cm-1": [667, 700], "kinetic_energy_percent": {"O": 74, "S": 22}}, {"branches": 4, "range_cm-1": [801, 889], "kinetic_energy_percent": {"O": 68, "S": 31}}, {"branches": 4, "range_cm-1": [1008, 1055], "kinetic_energy_percent": {"O": 79, "S": 20}}, {"branches": 12, "range_cm-1": [1071, 1253], "kinetic_energy_percent": {"O": 69, "S": 30}}, {"branches": 4, "range_cm-1": [1348, 1377], "kinetic_energy_percent": {"O": 59, "S": 41}}], "zero_point_energy_meV_per_atom": 97.0, "vibrational_free_energy_meV_per_atom": {"50 K": 97, "100 K": 96, "200 K": 88, "298 K": 75, "600 K": 4, "1000 K": -140}, "vibrational_entropy_J_per_K_mol_atoms": {"50 K": 1.0, "100 K": 3.9, "200 K": 10.1, "298 K": 15.7, "600 K": 28.7, "1000 K": 40.1}, "isochoric_heat_capacity_J_per_K_mol_atoms": {"50 K": 2.3, "100 K": 6.3, "200 K": 12.0, "298 K": 15.7, "600 K": 21.2, "1000 K": 23.4}, "isochoric_specific_heat_at_298_K_J_per_g_K": 0.685, "mean_on_site_force_constant_N_per_m": {"V": 302, "S": 1213, "O": 378}, "rms_displacement_along_one_axis_at_298_K_Å": {"V": 0.072, "S": 0.075, "O": 0.108}, "rms_displacement_along_one_axis_at_0_K_Å": {"V": 0.039, "S": 0.04, "O": 0.061}, "rms_displacement_by_axis_at_298_K_Å": {"V": {"a": 0.066, "b": 0.079, "c": 0.072}, "S": {"a": 0.075, "b": 0.079, "c": 0.07}, "O": {"a": 0.109, "b": 0.113, "c": 0.106}}}, "structure": {"cell": {"a": 12.728, "b": 7.934, "c": 8.643, "beta": 113.5}, "sites": [["V", "8f", 0.127, 0.2421, 0.0194], ["S", "4e", 0, 0.4408, 0.25], ["S", "8f", 0.1438, 0.135, 0.6644], ["O", "8f", 0.0198, 0.125, 0.6181], ["O", "8f", 0.0681, 0.3335, 0.1861], ["O", "8f", 0.0789, 0.4527, 0.8866], ["O", "8f", 0.1858, 0.0367, 0.1485], ["O", "8f", 0.1787, 0.2616, 0.5795], ["O", "8f", 0.2, 0.1682, 0.8584]], "relaxed_in": "r²SCAN+U (U = 1 eV on V)", "starting_structure": "a calculated one from the Alexandria database"}, "ground_state": {"method": "r²SCAN+U", "program": "dft", "energy_above_hull_meV_per_atom": 59, "magnetic_order": "ferromagnetic"}, "notes_on_the_results": {"notes": ["The optical frequencies at Γ are without the shift of the longitudinal modes, which takes none above the highest.", "The zone's boundary is listed only where a wave doubles the cell. The softest mode there has 70% of its kinetic energy on O and 21% on S. O moves furthest.", "The forces are those of its calculated ferromagnetic order at 0 K.", "The remaining notes are on the crystal's structure and ground state.", "The crystal lies 59 meV per atom above another structure of this formula, one from the Materials Project in space group P2_1/c."]}, "run_times": {"this_property": ["r²SCAN+U single point, 233 runs (spin-polarised): from 33 s (34 atoms, 96 k-points) to 8.5 min (68 atoms, 48 k-points) on 16 vCPUs, summing to 11 h.", "PBEsol+U single point, 2 runs (34 atoms, 24 k-points, spin-polarised): 24 to 45 s each on 4 vCPUs (Intel Xeon).", "PBEsol+U single point (34 atoms, 96 k-points, spin-polarised): 16 s on 16 vCPUs (AMD EPYC).", "PBEsol+U search for the lowest filling of the orbitals (34 atoms, 9 k-points, spin-polarised, light settings): 4.3 min on 4 vCPUs (Intel Xeon).", "PBEsol+U relaxation (34 atoms, 24 k-points, spin-polarised, 9 steps): 18 s on 16 vCPUs (AMD EPYC).", "PBEsol+U single point with band energies, 2 runs (34 atoms, 96 k-points, spin-polarised): 38 s (bands at 61 k-points) and 60 s (bands at 5 k-points) on 16 vCPUs.", "PBEsol+U DFPT permittivity and Born charges with their ground state (34 atoms, 60 k-points, 96-point k-mesh for the field's response in a reduced basis, spin-polarised): 15 min on 16 vCPUs (Intel Xeon).", "phonopy, phonon spectrum and thermal properties from given force constants (34 atoms): 12 s on 4 vCPUs (AMD EPYC).", "phonopy, phonon density of states from given force constants (34 atoms): 5 s on 4 vCPUs (AMD EPYC).", "phonopy, phonon dispersion from given force constants (34 atoms): 2 s on 4 vCPUs (AMD EPYC).", "Together these used 175 vCPU-hours."]}}